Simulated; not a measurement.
{"formula": "Cs3(B12H12)At", "space_group": "R-3m", "property": "refractive index and optical absorption", "method": {"name": "r²SCAN by independent particles, moved to HSE06's gap, without excitons, local fields, phonons or spin–orbit coupling", "program": "dft", "known_error": "In our tests on 54 crystals with direct gaps over 1.2 eV, it missed the refractive index measured below the gap by 3% on average, while Abbe numbers were about a quarter too high, and absorption near the edge was often only half the measured."}, "notes": ["If p, d or f levels of At form a band edge, spin–orbit coupling mixes them, which can brighten a weak or forbidden transition, though not one that parity forbids.", "The onsets rest on HSE06's gap, which is too narrow in such halides, and leave out excitons, which lower a real edge and so take back part of that error. In our tests on five, that gap lay from 1.5 eV under the measured edge of absorption to 0.3 above it.", "The remaining notes are on the crystal's structure and ground state.", "Nearly all the compounds of At from which the hull is built are copies of like elements' compounds, so a missing competing phase is likelier than usual.", "Spin–orbit coupling, left out unless a result names it, is strong in At. In our r²SCAN tests it raised four astatides' formation energies by 0.2 eV per At atom, lowered KAtF₄'s by as much, and narrowed the astatides' gaps by up to 0.9 eV.", "The gap in r²SCAN is typically 20 to 30% too narrow, by our tests.", "With spin–orbit coupling a gap in r²SCAN is usually too narrow, so it needn't be nearer the real one than the gap without."], "caution": "Some of these results are doubtful; see the notes after them.", "values": {"refractive_index_at_long_wavelengths": 1.78, "electronic_permittivity": 3.18, "refractive_index_at_589_nm": 1.82, "refractive_index_at_589_nm_by_polarisation": {"across c": 1.82, "along c": 1.81}, "birefringence_at_long_wavelengths": 0.007, "birefringence_at_589_nm": 0.009, "abbe_number": 35, "onset_of_direct_absorption_at_1_per_μm_eV": 5.23, "onset_above_band_gap_eV": 0.08, "onset_of_direct_absorption_at_10_per_μm_eV": 5.98, "direct_absorption_at_589_nm_per_μm": 0, "efficiency_of_an_ideal_solar_cell_0.5_μm_thick_by_direct_absorption_percent": 0.0}, "structure": {"cell": {"a": 10.863, "c": 11.992}, "sites": [["Cs", "9d", 0.5, 0, 0.5], ["B", "18h", 0.0545, 0.9455, 0.3879], ["B", "18h", 0.0883, 0.9117, 0.5265], ["H", "18h", 0.0935, 0.9065, 0.3087], ["H", "18h", 0.151, 0.849, 0.5459], ["At", "3a", 0, 0, 0]], "relaxed_in": "r²SCAN", "starting_structure": "a guess, made by putting other elements into another crystal's structure, with its cell estimated from like compounds, by learned potentials and a fit to DFT's volumes"}, "ground_state": {"method": "r²SCAN", "program": "dft", "energy_above_hull_meV_per_atom": 4, "magnetic_order": "none"}, "notes_on_the_results": {"notes": ["Every transition is moved up by 0.49 eV, which makes the least direct gap 5.15 eV, as in HSE06. That is also its band gap.", "The transition across r²SCAN's least direct gap, at Γ, is weak: its Kane energy 2|p|²/m is 0.75 eV, as a mean over polarisations (0.00 across c and 2.2 along c). The first transition at that point whose mean Kane energy is 1 eV or more lies 0.04 eV higher.", "The polarisations' onsets lie close together: their spread, from where one reaches 1 per μm to where all do, is 0.03 eV.", "Up to 12 eV, the mean ε₂, smoothed by 0.1 eV, has peaks of 9.2 at 8.0 eV, 3.5 at 10.2 eV and 3.2 at 11.4 eV.", "Spin–orbit coupling, which is left out, narrows the least direct gap by 0.77 eV, and may move the onsets by as much."]}, "run_times": {"this_property": ["HSE06 single point with band energies (28 atoms, 3×3×3 k-mesh, bands at 4 k-points): 42 s on 16 vCPUs (Intel Xeon).", "r²SCAN single point with independent-particle optics, 2 runs (28 atoms, 54 k-points): 20 s (1 k-point for the optics, 54 empty bands) and 7.8 min (87 empty bands, k·p interpolation between the k-points) on 4 vCPUs.", "Together these used 44 vCPU-minutes."]}}